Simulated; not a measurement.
{"formula": "Ni3Pd3Pt", "space_group": "R-3", "property": "magnetocrystalline anisotropy and orbital moments", "method": {"name": "r²SCAN with spin–orbit coupling, in the projected form, by second variation, summed by tetrahedra, without the spins' canting", "program": "dft", "known_error": "On 20 ferromagnetic metals in our tests, given their measured structures and orders, it had the measured easy direction for 16 and the anisotropy constant within a factor of two for 10, but another order can reverse its sign. r²SCAN has no unique form for spins that can tilt. On 60 random magnets with small cells, in the DFT code but with smearing, older PAW data and coarser k-meshes, the spin–orbit part in its multicollinear form, which we trust less, differed from the projected form's by a median of 21%, and had the other sign for 6."}, "notes": ["The anisotropy field is 2K/M, the magnetic hardness is √(K/μ₀M²), and the bound on the energy product is for a coercivity as large as that field.", "With so heavy an element, second variation can be a third off a self-consistent result.", "The anisotropy is for 0 K, and includes the dipolar energy. We haven't tested the orbital moments against measurements.", "The remaining notes are on the crystal's structure and ground state.", "r²SCAN can give a metal moments that are too large, or that the real one lacks, and can choose the wrong order."], "structure": {"cell": {"a": 7.033, "c": 13.064}, "sites": [["Ni", "18f", 0.0494, 0.23, 0.4191], ["Pd", "18f", 0.0361, 0.2399, 0.915], ["Pt", "6c", 0, 0, 0.2602]], "relaxed_in": "r²SCAN", "starting_structure": "a calculated one from the Alexandria database"}, "values": {"anisotropy_constant_MJ_per_m3": 1.56, "anisotropy_energy_meV_per_magnetic_atom": 0.3, "easy_axis": "c", "direction_is_clear_of_the_k_point_error": true, "anisotropy_field_T": 7.9, "magnetic_hardness_parameter": 2.81, "bound_on_the_energy_product_kJ_per_m3": 50, "spin_magnetisation_T": 0.5, "orbital_moments_μB": {"spins along c": {"Ni": 0.06, "Pd": 0.02, "Pt": 0.129}, "spins along a": {"Ni": 0.052, "Pd": 0.023, "Pt": 0.116}}}, "ground_state": {"method": "r²SCAN", "program": "dft", "energy_above_hull_meV_per_atom": 36, "magnetic_order": "ferromagnetic"}, "notes_on_the_results": {"notes": ["Spin–orbit coupling is added to the collinear state by second variation. In r²SCAN the spin moments within atomic spheres are Ni 1.04, Pd 0.27, Pt 0.37 μB. The magnetic atoms are taken to be those of Ni.", "The easy axis is c. Spins at right angles to it, along a, cost 0.303 meV per magnetic atom more, so K = 1.56 MJ/m³, to within about 0.07 from the k-points and how they are summed.", "In meV per magnetic atom, the energy along a less that along c is made of +0.300 from spin–orbit coupling in second variation with smearing, +0.002 from removing the smearing and +0.001 from the dipolar fields between the atoms (without a sample's shape). Half the change in each element's spin–orbit energy is Ni +0.105, Pd −0.061, Pt +0.283. That splits what two elements cause together equally between them, and would add up to the first part if second order were exact.", "Orbital moments are means over a site's atoms, projected on orthogonalised (Löwdin) atomic orbitals, in second variation, and positive where parallel to the atom's spin.", "The dipolar part is summed over the spin density of the run without spin–orbit coupling. It leaves out each atom's field on itself, taking an atom to be all the points that lie nearest to it.", "In its projected form, r²SCAN sees the spin density only along the direction that is being tested, so a tilt of the spins away from that direction has no exchange field. Symmetry lets the spins cant when they lie along some of these directions. The projected form leaves out the energy of that canting, which can exceed the whole anisotropy, and reverse its sign.", "The finest k-mesh has 6,561 points. The directions' energies are summed on it by tetrahedra, which have no smearing but converge more slowly with the k-mesh. The density, the spin and orbital moments and the elements' shares have a Gaussian smearing of 0.1 eV. The PAW data and the cutoff, of 627 eV, are the defaults of the DFT code."]}, "run_times": {"this_property": ["r²SCAN single point (14 atoms, 243 k-points, spin-polarised): 38 s on 8 vCPUs (Intel Xeon).", "NumPy and SciPy, dipolar sum over the spin density: 5 s on 8 vCPUs (Intel Xeon).", "r²SCAN single point with force-theorem magnetic anisotropy, continued from the converged state, 2 runs (14 atoms, 243 k-points, spin-polarised): 6.3 min (1,944-point k-mesh for the non-self-consistent bands) and 17 min (6,561-point k-mesh for the non-self-consistent bands) on 8 vCPUs (Intel Xeon).", "Together these used 3.2 vCPU-hours."]}}